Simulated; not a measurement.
{"formula": "Ga2SbTe4", "space_group": "P4/nnc", "property": "band gap under pressure", "method": {"name": "r²SCAN+rVV10, from cells of slightly less and more volume with the shape and atoms relaxed, at 0 K", "program": "dft", "known_error": "In our tests of r²SCAN on nine mostly stiff crystals without moments, the gap's dE/d ln V was on average 1.0 eV from the measured one and its dE/dP 7 meV per GPa, though a soft crystal's error per GPa can be many times that."}, "notes": ["The slopes leave out spin–orbit coupling, which can change them.", "The remaining notes are on the crystal's structure and ground state.", "Without spin–orbit coupling, a narrow gap in r²SCAN+rVV10 of a compound of Sb, Te, Hg or Tl can be too wide as well as too narrow."], "structure": {"origin_choice": 2, "cell": {"a": 8.197, "c": 13.429}, "sites": [["Ga", "4c", 0.25, 0.75, 0.75], ["Ga", "4d", 0.25, 0.75, 0], ["Sb", "4e", 0.25, 0.25, 0.1361], ["Te", "16k", 0.0677, 0.5817, 0.126]], "relaxed_in": "r²SCAN+rVV10", "starting_structure": "a guess, made by putting other elements into another crystal's structure, and relaxing or resizing it with learned potentials"}, "values": {"gap_slope_with_pressure_meV_per_GPa": -85.0, "gap_slope_with_log_volume_eV": 1.87, "least_direct_gap_slope_with_log_volume_eV": 1.98, "hydrostatic_bulk_modulus_GPa": 22.0}, "ground_state": {"method": "r²SCAN+rVV10", "program": "dft", "energy_above_hull_meV_per_atom": 3, "band_gap_eV": 0.95, "band_gap_with_spin_orbit_eV": 0.9, "magnetic_order": "none"}, "notes_on_the_results": {"notes": ["With 2% less and more volume (steps of 0.02 in ln V), and the shape and atoms relaxed, the pressure changes by +0.46 and −0.41 GPa, which is a bulk modulus of 22.0 GPa. Each 1% of volume changes a by 0.40% and c by 0.20%.", "The r²SCAN+rVV10 gap changes by −39 meV when squeezed and by +35 meV when stretched, so dE/d ln V is 1.87 eV and dE/dP is −85.0 meV per GPa.", "The least direct gap changes by −42 meV when squeezed and by +37 meV when stretched, so its dE/d ln V is 1.98 eV and its dE/dP is −90.3 meV per GPa."]}, "run_times": {"this_property": ["r²SCAN+rVV10 relaxation in a fixed cell, 5 runs (28 atoms, 75 k-points): from 12 s (1 step) to 45 s (4 steps) on 16 vCPUs, summing to 2.1 min.", "r²SCAN+rVV10 single point with band energies, 3 runs (28 atoms, 18 k-points, bands at 22 k-points): 12 to 43 s each on 16 vCPUs, summing to 74 s.", "Together these used 53 vCPU-minutes."]}}